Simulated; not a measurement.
{"series": "Ions by the loss of X from S(OEt)X, in the gas", "what_changes": "the ligand X", "about": "These values are gathered from the members' own records, and the series may have further members that aren't given here. A pair of members is compared in the methods that have both. The methods disagree on it if two put it in opposite orders, each by more than any stated margin, and it's otherwise too close to tell if one is within that margin. Signs are counted likewise. A percentage is null where the mean size is within the margin. Agreement between methods doesn't show that they're right.", "quantities": [{"quantity": "the threshold at 0 K of dissociative attachment, with the electron on what is lost, in eV", "methods_and_checks": ["A threshold is the least energy that an electron has to bring for the parts at rest, with no barrier or resonance calculated, and a negative one means that the step gives out energy. Single points in PySCF, in a triple-zeta basis with diffuse functions (quadruple zeta for CCSD(T)), on ωB97X-D3(BJ) structures, with a shared spin–orbit shift and, unless the value is vertical, zero-point energy. A member may never have been made. Each ion has the lowest form that any start reached. Other isomers weren't searched for, and may lie lower. Thresholds of attachment aren't checked against measurements."], "members": [{"member": "e⁻ + SH(OEt) → S(OEt) + H⁻ (X = H)", "ωB97M-V": 2.49, "PBE0-D3(BJ)": 2.55, "r²SCAN-D4": 2.46, "B2GP-PLYP-D3(BJ)": 2.63, "CCSD(T)": 2.54}, {"member": "e⁻ + S(OH)(OEt) → S(OEt) + OH⁻ (X = OH, hydroxo)", "ωB97M-V": 1.44, "PBE0-D3(BJ)": 1.46, "r²SCAN-D4": 1.38, "B2GP-PLYP-D3(BJ)": 1.27, "CCSD(T)": 1.32}, {"member": "e⁻ + S(OEt)2 → S(OEt) + OEt⁻ (X = OEt, ethoxo)", "ωB97M-V": 1.13, "PBE0-D3(BJ)": 1.07, "r²SCAN-D4": 0.98, "B2GP-PLYP-D3(BJ)": 1.03, "CCSD(T)": 1.1}], "agreement": {"margin": 0.05, "all methods": {"on_each_member's_sign": {"agree": 3, "disagree": 0}, "on_each_pair's_order": {"agree": 3, "disagree": 0}}, "PBE0-D3(BJ) against ωB97M-V": {"on_each_member's_sign": {"agree": 3, "disagree": 0}, "on_each_pair's_order": {"agree": 3, "disagree": 0}, "mean_difference": 0.00667, "mean_absolute_difference_as_percent_of_the_mean_size": 2.8, "mean_absolute_difference_in_changes_between_members_as_percent_of_their_mean_size": 8.8}, "r²SCAN-D4 against ωB97M-V": {"on_each_member's_sign": {"agree": 3, "disagree": 0}, "on_each_pair's_order": {"agree": 3, "disagree": 0}, "mean_difference": -0.08, "mean_absolute_difference_as_percent_of_the_mean_size": 4.7, "mean_absolute_difference_in_changes_between_members_as_percent_of_their_mean_size": 8.8}, "B2GP-PLYP-D3(BJ) against ωB97M-V": {"on_each_member's_sign": {"agree": 3, "disagree": 0}, "on_each_pair's_order": {"agree": 3, "disagree": 0}, "mean_difference": -0.0433, "mean_absolute_difference_as_percent_of_the_mean_size": 8.1, "mean_absolute_difference_in_changes_between_members_as_percent_of_their_mean_size": 22.8}, "CCSD(T) against ωB97M-V": {"on_each_member's_sign": {"agree": 3, "disagree": 0}, "on_each_pair's_order": {"agree": 3, "disagree": 0}, "mean_difference": -0.0333, "mean_absolute_difference_as_percent_of_the_mean_size": 4.0, "mean_absolute_difference_in_changes_between_members_as_percent_of_their_mean_size": 12.5}}}, {"quantity": "the threshold at 0 K of dissociative ionisation, in eV", "methods_and_checks": ["A threshold is the least energy that an electron has to bring for the parts at rest, with no barrier or resonance calculated, and a negative one means that the step gives out energy. Single points in PySCF, in a triple-zeta basis with diffuse functions (quadruple zeta for CCSD(T)), on ωB97X-D3(BJ) structures, with a shared spin–orbit shift and, unless the value is vertical, zero-point energy. A member may never have been made. Each ion has the lowest form that any start reached. Other isomers weren't searched for, and may lie lower. The check that follows covers only the members that are marked as within it. On 16 measured thresholds of dissociative ionisation (of halomethanes, three hydrides and three carbonyls), ωB97M-V is off by a mean of 0.25 eV (2.1%), which passes the limit of 3% that was set beforehand, as do its trends."], "members": [{"member": "e⁻ + SH(OEt) → S(OEt)⁺ + H + 2 e⁻ (X = H)", "ωB97M-V": 11.91, "PBE0-D3(BJ)": 11.74, "r²SCAN-D4": 11.64, "B2GP-PLYP-D3(BJ)": 11.71, "CCSD(T)": 11.96}, {"member": "e⁻ + S(OH)(OEt) → S(OEt)⁺ + OH + 2 e⁻ (X = OH, hydroxo)", "ωB97M-V": 11.81, "PBE0-D3(BJ)": 11.64, "r²SCAN-D4": 11.5, "B2GP-PLYP-D3(BJ)": 11.58, "CCSD(T)": 11.8}, {"member": "e⁻ + S(OEt)2 → S(OEt)⁺ + OEt + 2 e⁻ (X = OEt, ethoxo)", "note": "OEt keeps 1 imaginary mode, of up to 64i cm⁻¹, which pushing the atoms that way didn't remove.", "ωB97M-V": 11.34, "PBE0-D3(BJ)": 11.13, "r²SCAN-D4": 10.98, "B2GP-PLYP-D3(BJ)": 11.2, "CCSD(T)": 11.45}], "agreement": {"margin": 0.05, "all methods": {"on_each_member's_sign": {"agree": 3, "disagree": 0}, "on_each_pair's_order": {"agree": 3, "disagree": 0}}, "PBE0-D3(BJ) against ωB97M-V": {"on_each_member's_sign": {"agree": 3, "disagree": 0}, "on_each_pair's_order": {"agree": 3, "disagree": 0}, "mean_difference": -0.183, "mean_absolute_difference_as_percent_of_the_mean_size": 1.6, "mean_absolute_difference_in_changes_between_members_as_percent_of_their_mean_size": 7.0}, "r²SCAN-D4 against ωB97M-V": {"on_each_member's_sign": {"agree": 3, "disagree": 0}, "on_each_pair's_order": {"agree": 3, "disagree": 0}, "mean_difference": -0.313, "mean_absolute_difference_as_percent_of_the_mean_size": 2.7, "mean_absolute_difference_in_changes_between_members_as_percent_of_their_mean_size": 15.8}, "B2GP-PLYP-D3(BJ) against ωB97M-V": {"on_each_member's_sign": {"agree": 3, "disagree": 0}, "on_each_pair's_order": {"agree": 3, "disagree": 0}, "mean_difference": -0.19, "mean_absolute_difference_as_percent_of_the_mean_size": 1.6, "mean_absolute_difference_in_changes_between_members_as_percent_of_their_mean_size": 15.8}, "CCSD(T) against ωB97M-V": {"on_each_member's_sign": {"agree": 3, "disagree": 0}, "on_each_pair's_order": {"agree": 3, "disagree": 0}, "mean_difference": 0.05, "mean_absolute_difference_as_percent_of_the_mean_size": 0.5, "mean_absolute_difference_in_changes_between_members_as_percent_of_their_mean_size": 21.1}}}, {"quantity": "the threshold at 0 K of dissociative attachment, with the electron on what remains, in eV", "methods_and_checks": ["A threshold is the least energy that an electron has to bring for the parts at rest, with no barrier or resonance calculated, and a negative one means that the step gives out energy. Single points in PySCF, in a triple-zeta basis with diffuse functions (quadruple zeta for CCSD(T)), on ωB97X-D3(BJ) structures, with a shared spin–orbit shift and, unless the value is vertical, zero-point energy. A member may never have been made. Each ion has the lowest form that any start reached. Other isomers weren't searched for, and may lie lower. Thresholds of attachment aren't checked against measurements."], "members": [{"member": "e⁻ + SH(OEt) → S(OEt)⁻ + H (X = H)", "ωB97M-V": 1.59, "PBE0-D3(BJ)": 1.59, "r²SCAN-D4": 1.59, "B2GP-PLYP-D3(BJ)": 1.55, "CCSD(T)": 1.58}, {"member": "e⁻ + S(OH)(OEt) → S(OEt)⁻ + OH (X = OH, hydroxo)", "ωB97M-V": 1.48, "PBE0-D3(BJ)": 1.49, "r²SCAN-D4": 1.44, "B2GP-PLYP-D3(BJ)": 1.42, "CCSD(T)": 1.42}, {"member": "e⁻ + S(OEt)2 → S(OEt)⁻ + OEt (X = OEt, ethoxo)", "note": "OEt keeps 1 imaginary mode, of up to 64i cm⁻¹, which pushing the atoms that way didn't remove.", "ωB97M-V": 1.02, "PBE0-D3(BJ)": 0.98, "r²SCAN-D4": 0.92, "B2GP-PLYP-D3(BJ)": 1.05, "CCSD(T)": 1.07}], "agreement": {"margin": 0.05, "all methods": {"on_each_member's_sign": {"agree": 3, "disagree": 0}, "on_each_pair's_order": {"agree": 3, "disagree": 0}}, "PBE0-D3(BJ) against ωB97M-V": {"on_each_member's_sign": {"agree": 3, "disagree": 0}, "on_each_pair's_order": {"agree": 3, "disagree": 0}, "mean_difference": -0.01, "mean_absolute_difference_as_percent_of_the_mean_size": 1.2, "mean_absolute_difference_in_changes_between_members_as_percent_of_their_mean_size": 8.8}, "r²SCAN-D4 against ωB97M-V": {"on_each_member's_sign": {"agree": 3, "disagree": 0}, "on_each_pair's_order": {"agree": 3, "disagree": 0}, "mean_difference": -0.0467, "mean_absolute_difference_as_percent_of_the_mean_size": 3.4, "mean_absolute_difference_in_changes_between_members_as_percent_of_their_mean_size": 17.5}, "B2GP-PLYP-D3(BJ) against ωB97M-V": {"on_each_member's_sign": {"agree": 3, "disagree": 0}, "on_each_pair's_order": {"agree": 3, "disagree": 0}, "mean_difference": -0.0233, "mean_absolute_difference_as_percent_of_the_mean_size": 3.2, "mean_absolute_difference_in_changes_between_members_as_percent_of_their_mean_size": 15.8}, "CCSD(T) against ωB97M-V": {"on_each_member's_sign": {"agree": 3, "disagree": 0}, "on_each_pair's_order": {"agree": 3, "disagree": 0}, "mean_difference": -0.00667, "mean_absolute_difference_as_percent_of_the_mean_size": 2.9, "mean_absolute_difference_in_changes_between_members_as_percent_of_their_mean_size": 19.3}}}]}